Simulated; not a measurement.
{"formula": "BiZrO4", "space_group": "Cmmm", "property": "optical response and colour of a metal", "method": {"name": "r²SCAN", "program": "dft", "known_error": "In our tests on 21 metals, its reflectance near 633 nm missed the measured one by 4 percentage points in the median, but by 19 to 28 in copper, TiN and AuAl₂, and in an earlier test by 38 in VN."}, "notes": ["The spectrum is that of independent particles, without local fields or spin–orbit coupling. The free electrons' damping isn't calculated, but taken as 0.1 eV. The transitions between bands are smeared by 0.1 eV, and their lifetimes, which would smooth peaks and dips, are left out.", "A reflectance is a flat surface's at normal incidence, and the colour is that of its mirror reflection in daylight. They and ε are means over polarisations. The film is free-standing and has that mean ε, and the sunlight is AM1.5G. The sphere is far smaller than the wavelength, and a value for a range is a mean over photon energy.", "The lowest plasmon is taken as the first energy at which ε₁ rises through zero with an ε₂ under 2, or under 5 if that zero is sharp. The strongest peak of energy loss can lie far higher."], "caution": "The crystal's structure or ground state is in some doubt; see the notes after the results.", "structure": {"cell": {"a": 7.062, "b": 7.059, "c": 3.387}, "sites": [["Bi", "2a", 0, 0, 0], ["Zr", "2c", 0.5, 0, 0.5], ["O", "4g", 0.3174, 0, 0], ["O", "4j", 0, 0.2013, 0.5]], "relaxed_in": "r²SCAN", "starting_structure": "a calculated one from the Alexandria database"}, "values": {"unscreened_plasma_energy_of_free_electrons_eV": 2.34, "least_unscreened_plasma_energy_over_polarisations_eV": 0.98, "polarisation_of_plasmon_and_onset": "along c", "lowest_plasmon_eV": 1.15, "interband_onset_eV": 2.45, "width_of_clear_window_above_plasmon_eV": 1.3, "reflectance_percent": {"450 nm": 21, "550 nm": 18, "633 nm": 14, "650 nm": 14}, "permittivity_at_633_nm": {"ε1": 5.0, "ε2": 0.08}, "interband_ε2": {"0.5 eV": 0.0, "0.75 eV": 0.0, "1 eV": 0.0, "1.25 eV": 0.0, "1.5 eV": 0.0, "2 eV": 0.02, "3 eV": 2.3, "5 eV": 1.4}, "colour_CIELAB": {"L*": 49, "a*": -5, "b*": -7, "C*": 8}, "sunlight_absorbed_by_an_opaque_piece_percent": 77, "daylight_through_a_10_nm_film_percent": 88, "width_of_hyperbolic_range_eV": 0.66, "absorption_of_a_small_sphere_in_water_um2_per_um3": {"400 to 700 nm": 4.1, "700 to 1350 nm": 6.7}, "mean_interband_ε2_from_800_to_2500_nm": 0.0}, "ground_state": {"method": "r²SCAN", "program": "dft", "energy_above_hull_meV_per_atom": 118, "magnetic_order": "none"}, "notes_on_the_results": {"notes": ["The free electrons' plasma energy is 2.34 eV (2.8 along a, 1.0 along b and 2.8 along c). The plasmon is given for light polarised along c, where the crystal conducts best. With the transitions between bands, the lowest plasmon lies at 1.15 eV, where that polarisation's ε₁ rises through zero and ε₂, with the free electrons' part, is 0.51. By axis, the lowest plasmons are: 1.18 eV along a, 0.41 eV along b and 1.15 eV along c.", "Up to 8 eV, the mean ε₂ of the transitions between bands has local peaks of 3.2 at 2.7 eV, 3.5 at 3.7 eV and 10 at 6.1 eV. For light polarised along c, the ε₂ of the transitions between bands first reaches 1 at 2.45 eV. It stays under 1 from the plasmon up to 2.45 eV, which is a clear window of 1.30 eV.", "At 633 nm, depending on the polarisation, it reflects 12% along a, 18% along b and 13% along c, a contrast of 6 points.", "Between 0.5 and 5 eV, a small sphere of it in water absorbs with its most prominent peak at 0.92 eV, where its cross-section for each volume is 66 μm² per μm³ and ε is −3.5 + 0.96i for the polarisation that absorbs most. The sphere's plasmon needs ε₁ near −3.5 and a small ε₂.", "From 0.46 eV to 1.12 eV the crystal is hyperbolic: ε₁ is negative for one polarisation and positive for another, and in both larger in size than ε₂. The loss matters least at 0.69 eV, where ε is −10 + 2.3i along a, 3.6 + 0.29i along b and −11 + 2.4i along c. Its lower end is set by the positive ε₁, and just beyond it ε is 0.97 + 1.0i along b. Its upper end is set by the negative ε₁, and just beyond it ε is −0.49 + 0.52i along a.", "The remaining notes are on the crystal's structure and ground state.", "Another structure of this formula, one from the Materials Project in space group P-1, lies 74 meV per atom below the crystal.", "By the formula's charges, its Bi has a partly filled s shell, so in the real crystal those ions may split into two valences and open a gap. In our tests BaBiO₃, SrBiO₃ and BiO₂ were metals with one Bi site, but had gaps in lower forms with two."]}, "run_times": {"this_property": ["r²SCAN single point with independent-particle optics (6 atoms, 700 k-points, 175-point k-mesh for the optics, 58 bands, k·p interpolation between the k-points): 29 s on 4 vCPUs (AMD EPYC)."]}}